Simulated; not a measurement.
{"formula": "Ni5RuRh4", "space_group": "C2/m", "property": "electric field gradients and quadrupole couplings", "method": {"name": "r²SCAN", "program": "our DFT code", "known_error": "In our tests on 74 crystals, none a known magnet or with a U, 83 quadrupole couplings lay typically 10% from the measured ones, but small ones can be far off, and in four salts with nearly degenerate d orbitals Fe's Mössbauer splittings were mostly 1.6 to 3 times too large."}, "notes": ["The gradients are for atoms at rest. Vzz is the tensor's principal value of largest size. A coupling is the size of eQVzz/h, for the isotope's tabulated quadrupole moment Q (Stone, IAEA, INDC(NDS)-0833, 2021). A site's number counts its element's sites in the structure's order.", "The gradients are those of the magnetic state, whose order, uneven filling of the orbitals or slight distortion can give a site a gradient or an asymmetry that the structure's symmetry forbids. Where it makes a site's atoms differ, the largest is given. An NQR line leaves out the hyperfine field of that order, which would split it.", "The remaining notes are on the crystal's structure and ground state.", "r²SCAN can give a metal moments that are too large, or that the real one lacks, and can choose the wrong order."], "caution": "Some of these results are doubtful; see the notes after them.", "structure": {"cell": {"a": 13.315, "b": 3.671, "c": 5.165, "beta": 101.89}, "sites": [["Ni", "2a", 0, 0, 0], ["Ni", "4i", 0.202, 0, 0.1005], ["Ni", "4i", 0.4009, 0, 0.7061], ["Ru", "2c", 0, 0, 0.5], ["Rh", "4i", 0.1998, 0, 0.599], ["Rh", "4i", 0.4014, 0, 0.1915]], "relaxed_in": "r²SCAN", "starting_structure": "a calculated one from the Alexandria database"}, "values": {"sites": {"Ni1": {"Vzz_1e21_V_per_m2": -1.96, "asymmetry": 0.23, "Vzz_axis": "at 46° to its shortest bond (to Rh)", "isotope": "61Ni", "quadrupole_coupling_size_MHz": 7.68, "highest_NQR_line_MHz": 3.88}, "Ni2": {"Vzz_1e21_V_per_m2": -1.98, "asymmetry": 0.29, "Vzz_axis": "at 45° to its shortest bond (to Rh)", "isotope": "61Ni", "quadrupole_coupling_size_MHz": 7.74, "highest_NQR_line_MHz": 3.92}, "Ni3": {"Vzz_1e21_V_per_m2": -1.45, "asymmetry": 0.16, "Vzz_axis": "along a", "isotope": "61Ni", "quadrupole_coupling_size_MHz": 5.7, "highest_NQR_line_MHz": 2.86}, "Ru": {"Vzz_1e21_V_per_m2": 0.65, "asymmetry": 0.16, "isotope": "101Ru", "quadrupole_coupling_size_MHz": 7.22, "highest_NQR_line_MHz": 2.16}, "Rh1": {"Vzz_1e21_V_per_m2": -1.0, "asymmetry": 0.68}, "Rh2": {"Vzz_1e21_V_per_m2": -0.98, "asymmetry": 0.05}}}, "ground_state": {"method": "r²SCAN", "program": "our DFT code", "energy_above_hull_meV_per_atom": 57, "magnetic_order": "ferromagnetic"}, "notes_on_the_results": {"notes": ["By Löwdin's projections, Ni1's d orbitals hold 8.74 electrons, and dxy + dx²−y² − (dxz + dyz)/2 − dz² is −0.05, with z along the axis of Vzz; Ni2's d orbitals hold 8.72 electrons, and dxy + dx²−y² − (dxz + dyz)/2 − dz² is −0.03, with z along the axis of Vzz; Ni3's d orbitals hold 8.72 electrons, and dxy + dx²−y² − (dxz + dyz)/2 − dz² is −0.03, with z along the axis of Vzz. These counts move charge from anions to cations, so they compare only between sites with like neighbours, and to about 0.03 electron. A positive imbalance makes Vzz more positive, but uneven p orbitals, which aren't counted, often outweigh it.", "The gradient at Ni1, Ni2 and Ni3 is less sure than the known error says. In our repeats of gradients over 0.3 × 10²¹ V/m² that passed our other checks, our DFT code's and VASP's sizes differed by over a quarter at 17 of 48 sites of Ni and 12 of 44 of Ir, against 4% of all others.", "At Ru, Rh1 and Rh2, a coarser mesh of k-points may change the gradient by up to a quarter, or by 0.04 × 10²¹ V/m² where it is small.", "The remaining notes are on the crystal's structure and ground state.", "The ground state leaves out spin–orbit coupling, which is strong on Ru, and can change or remove the moments, and with them the order and any gap."]}, "run_times": {"this_property": ["Our DFT code, r²SCAN single point with electric field gradients, 2 runs (10 atoms, spin-polarised): 3.4 min (1,600 k-points) and 4.0 min (3,600 k-points) on 16 vCPUs.", "Our DFT code, r²SCAN single point (10 atoms, 756 k-points, spin-polarised): 3.2 min on 16 vCPUs (Intel Xeon).", "Together these used 2.8 vCPU-hours."]}}